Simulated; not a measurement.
{"formula": "Sr2La4Sb3O2", "space_group": "I4/mmm", "property": "electric field gradients and quadrupole couplings", "method": {"name": "r²SCAN+rVV10", "program": "dft", "known_error": "In our tests on 74 crystals, 83 quadrupole couplings of various elements lay typically 10% from the measured ones, and within 25% four times in five, though small ones can be far off."}, "notes": ["The gradients are for atoms at rest. Vzz is the tensor's principal value of largest size. A coupling is the size of eQVzz/h, for the isotope's tabulated quadrupole moment Q (Stone, IAEA, INDC(NDS)-0833, 2021). A site's number counts its element's sites in the structure's order.", "Spin–orbit coupling is left out, which can move the gradients at and beside Sb. In our tests it moved some heavy elements' by next to nothing, and Bi's in Bi₂Se₃ by over half."], "caution": "Some of these results are doubtful; see the notes after them.", "values": {"sites": {"Sr": {"Vzz_1e21_V_per_m2": -5.96, "asymmetry": 0.0, "isotope": "87Sr", "quadrupole_coupling_size_MHz": 44.0, "highest_NQR_line_MHz": 7.33}, "La": {"Vzz_1e21_V_per_m2": -11.5, "asymmetry": 0.42, "isotope": "139La", "quadrupole_coupling_size_MHz": 57.5, "highest_NQR_line_MHz": 12.1}, "Sb1": {"Vzz_1e21_V_per_m2": 2.65, "asymmetry": 0.0, "Vzz_axis": "along c", "isotope": "121Sb", "quadrupole_coupling_size_MHz": 34.8, "highest_NQR_line_MHz": 10.4}, "Sb2": {"Vzz_1e21_V_per_m2": -1.6, "asymmetry": 0.0, "Vzz_axis": "along c (towards a neighbouring Sr)", "isotope": "121Sb", "quadrupole_coupling_size_MHz": 21.1, "highest_NQR_line_MHz": 6.32}, "O": {"Vzz_1e21_V_per_m2": 0.32, "asymmetry": 0.0, "isotope": "17O", "quadrupole_coupling_size_MHz": 0.198, "highest_NQR_line_MHz": 0.059}}}, "structure": {"cell": {"a": 4.899, "c": 26.402}, "sites": [["Sr", "4e", 0, 0, 0.3031], ["La", "8g", 0, 0.5, 0.082], ["Sb", "2a", 0, 0, 0], ["Sb", "4e", 0, 0, 0.1743], ["O", "4e", 0, 0, 0.3993]], "relaxed_in": "r²SCAN+rVV10", "starting_structure": "a calculated one from the Alexandria database"}, "ground_state": {"method": "r²SCAN+rVV10", "program": "dft", "energy_above_hull_meV_per_atom": 33, "magnetic_order": "none"}, "notes_on_the_results": {"notes": ["By Löwdin's projections, Sb1's p orbital along the axis of Vzz holds 1.19 electrons, and the two across it 1.30 each on average; Sb2's p orbital along the axis of Vzz holds 1.33 electrons, and the two across it 1.33 each on average. These counts move charge from anions to cations, so they compare only between sites with like neighbours, and to about 0.03 electron. In our tests an imbalance of under 0.2 electron followed the gradient poorly.", "At Sr, La and O, a coarser mesh of k-points may change the gradient by up to a quarter, or by 0.04 × 10²¹ V/m² where it is small."]}, "run_times": {"this_property": ["r²SCAN+rVV10 single point with electric field gradients (11 atoms, 675 k-points): 15 s on 16 vCPUs (AMD EPYC).", "r²SCAN+rVV10 single point with electric field gradients (11 atoms, 288 k-points): 31 s on 4 vCPUs (AMD EPYC).", "r²SCAN+rVV10 single point (11 atoms, 288 k-points): 63 s on 4 vCPUs (AMD EPYC).", "Together these used 10 vCPU-minutes."]}}